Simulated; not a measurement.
{"formula": "Gd2MgTiO6", "space_group": "P2_1/c", "property": "altermagnetism and spin splitting", "method": {"name": "r²SCAN", "program": "dft", "known_error": "Its classing of a given order agreed with a second analysis for all 137 antiferromagnets in our tests, so it is as sure as the calculated order and structure."}, "notes": ["The remaining notes are on the crystal's structure and ground state.", "In a wide-gap oxide of Ti, V, Nb, Ta, Mo or W, the gap in r²SCAN is typically 0 to 15% below the measured edge of absorption, by our tests.", "r²SCAN can choose the wrong magnetic order, or give one to a crystal that really has none."], "structure": {"cell": {"a": 5.354, "b": 5.606, "c": 9.35, "beta": 124.75}, "sites": [["Gd", "4e", 0.2332, 0.0617, 0.7487], ["Mg", "2a", 0, 0, 0], ["Ti", "2d", 0.5, 0, 0.5], ["O", "4e", 0.1529, 0.1915, 0.4482], ["O", "4e", 0.2543, 0.707, 0.4436], ["O", "4e", 0.3605, 0.0359, 0.2566]], "relaxed_in": "r²SCAN", "starting_structure": "a calculated one from the Open Quantum Materials Database"}, "values": {"is_altermagnet": false, "largest_spin_moment_within_a_sphere_μB": 6.85, "best_other_order_less_best_altermagnet_meV_per_magnetic_atom": -0.7}, "ground_state": {"method": "r²SCAN", "program": "dft", "energy_above_hull_meV_per_atom": 0, "magnetic_order": "antiferromagnetic"}, "notes_on_the_results": {"notes": ["In the calculated order, spins are opposed in all of the Gd–Gd pairs at 3.76 Å and in all at 3.89 Å. The real crystal's pattern can be another.", "It isn't an altermagnet, since an inversion takes one spin's atoms to the other's, which makes the two spins' bands the same at every k-point. Of the orders that were searched, the best altermagnet lies 0.7 meV per Gd higher. That compares the best order of each sort on the structure and k-points of the search's rougher runs, and so leaves out what each gains by relaxing."]}}